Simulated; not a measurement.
{"formula": "MgAg6In5", "space_group": "C2/m", "property": "Bader charges", "method": {"name": "r²SCAN, with Bader's analysis of the density", "program": "our DFT code", "known_error": "In our tests on over 100 crystals, our DFT code's and VASP's mean charges of an element differed by 0.01 e in the median, and by about 0.3 e at most, in perchlorates, where our DFT code's match a calculation with all the electrons."}, "notes": ["Sites are numbered by element in the order of the structure's list, and are given only where an element's atoms differ by 0.05 e or more.", "A Bader charge is not an oxidation state: in a salt it's usually smaller, and in an alloy it also counts how the atoms share the space.", "Our own script averages the atoms' charges, and gives any maximum of the density on a bond between two like atoms of a non-metal or metalloid to those atoms.", "Electrons between the atoms, as in an electride, count as an atom's unless the density has a maximum there."], "values": {"mean_charges_e": {"Mg": 1.54, "Ag": -0.33, "In": 0.09}, "charges_of_unlike_sites_e": {"In1": 0.17, "In2": 0.1, "In3": 0.04}, "mean_basin_volumes_Å3": {"Mg": 6.7, "Ag": 21.2, "In": 21.7}}, "structure": {"cell": {"a": 9.602, "b": 9.236, "c": 5.585, "beta": 102.14}, "sites": [["Mg", "2a", 0, 0, 0], ["Ag", "4i", 0.2483, 0, 0.7614], ["Ag", "8j", 0.2468, 0.1638, 0.2476], ["In", "2d", 0, 0.5, 0.5], ["In", "4g", 0, 0.3301, 0], ["In", "4h", 0, 0.1652, 0.5]], "relaxed_in": "r²SCAN", "starting_structure": "a calculated one from the Alexandria database"}, "ground_state": {"method": "r²SCAN", "program": "our DFT code", "energy_above_hull_meV_per_atom": 80, "magnetic_order": "none"}, "run_times": {"this_property": ["Our DFT code, r²SCAN single point with Bader charges (12 atoms, 405 k-points): 24 s on 16 vCPUs (Intel Xeon)."]}}